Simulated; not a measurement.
{"material": "amorphous Ge₂₅Se₄₆S₂₉", "nominal_atomic_percent": {"Ge": 25.0, "S": 29.0, "Se": 46.0}, "how_its_cells_were_made": "A learned potential (a NEP) cooled 6 melts of about 100 atoms (starting temperature 1200 K) at 0.7 K/ps, under 0.3 GPa, and another, PET-MAD, annealed them. VASP, in r²SCAN+rVV10 without spin, then relaxed each glass's atoms and volume at 0 K. The melts were cooled under a load, which was chosen to bring six trial glasses near their measured densities. So fast a quench leaves more disorder than a real glass has, and the composition may really crystallise or unmix.", "cells": 6, "density": {"method": "The volume that VASP's r²SCAN+rVV10 gave after the learned potential's quench.", "known_error": "It was about 4% under the measured density in 32 chalcogenide glasses and films.", "g_per_cm3": 3.54}, "thermal_conductivity": {"method": "Calculated by the harmonic theory of Allen and Feldman, in r²SCAN+rVV10 without spin, by our plane-wave PAW DFT code. That relaxed each cell's atoms again at its volume, to 0.003 eV/Å, and found its force constants by perturbation theory, at 300 eV and Γ. They were interpolated to 4×4×4 wavevectors, with the long-ranged forces of the Born charges. A mode's diffusivity sums its couplings to the others by the heat flux, and we gave that sum's delta function a Gaussian's standard deviation of 0.48 to 0.49 meV, which is four spacings of the lower half of the modes. The modes have Bose–Einstein statistics, and the structure is frozen at every temperature. Anharmonicity, the long free paths of sound waves, any electrons' heat and a film's interfaces are left out.", "known_error": "It usually reads low, and it failed its check on changes. For about 35 chalcogenide glasses and films at room temperature, it gave a median of about 0.75 of the measured value, and 0.6 to 1.15 for eight in ten. Most bulk selenides read about 0.7, as did Ge₂Sb₂Te₅, the best-measured film, while one laboratory's films and two Te-rich glasses mostly read high. It followed the changes among bulk Ge–Ga–Se glasses, but among like tellurides it did worse than assuming none. Other temperatures are unchecked, and many such glasses soften or crystallise below 600 K.", "numerical_tests": "In tests on about ten chalcogenide cells, another k-point moved the value at 300 K by up to 4%, and the recommended 500 eV by about 1% at most. Leaving out the Born charges' forces lowered it by 2 to 6%. VASP's force constants, with our own sum, gave 7% more in one cell. Twice the atoms moved GeSe₂'s by −1 ± 3%.", "cautions": ["Some of these results are doubtful; see the notes after them."], "at_300_k_w_per_m_k": 0.139, "its_standard_error_over_the_cells": 0.003, "by_cell_at_300_k_w_per_m_k": {"1": 0.14, "2": 0.143, "3": 0.142, "4": 0.133, "5": 0.147, "6": 0.131}, "thermal_diffusivity_at_300_k_mm2_per_s": 0.11, "by_temperature_w_per_m_k": {"100 K": 0.122, "150 K": 0.131, "200 K": 0.136, "250 K": 0.138, "300 K": 0.139, "400 K": 0.141, "500 K": 0.141, "600 K": 0.142}, "notes_on_the_results": {"cautions": ["In cell 5, some interpolated modes away from Γ are imaginary, and are left out."]}}, "minimum_thermal_conductivity": {"method": "Cahill and Pohl's formula, for comparison, with the speeds of sound from Voigt's averages of VASP's r²SCAN+rVV10 elastic constants. For those a learned potential proposed how the ions follow a strain.", "known_error": "It reads high. For about 35 chalcogenides, the value at 300 K was a median 1.3 times the measured one, and 1.1 to 2.1 for eight in ten. Such cells' Young's moduli average about 14% under the measured ones, so the speeds are probably a little low.", "longitudinal_and_transverse_speeds_km_per_s": [2.16, 1.23], "at_300_k_w_per_m_k": 0.26, "at_high_temperature_w_per_m_k": 0.27}, "thermodynamics": {"method": "Our harmonic sums over the same r²SCAN+rVV10 modes of our DFT code, at constant volume.", "known_error": "They weren't checked against measurements. They leave out anharmonicity, expansion, the glass transition and the configurational entropy.", "heat_capacity_j_per_g_k": {"100 K": 0.236, "150 K": 0.294, "200 K": 0.327, "250 K": 0.347, "300 K": 0.359, "400 K": 0.372, "500 K": 0.379, "600 K": 0.382}, "vibrational_entropy_at_300_k_j_per_k_and_mole_of_atoms": 36.8, "zero_point_energy_mev_per_atom": 33.9}, "vibrations": {"method": "Our sums over the same harmonic r²SCAN+rVV10 modes and Allen–Feldman diffusivities of our DFT code, with the cells pooled. A participation ratio is 1 where all atoms share a mode's energy equally.", "known_error": "They weren't checked against measurements. In four cells of various glasses, VASP's wavenumbers agreed within about 5 cm⁻¹ (root mean square). So small a cell describes the lowest band poorly, and overstates a localised mode's participation ratio.", "columns": ["per cent of the modes", "their mean diffusivity in mm²/s", "per cent of the conductivity at 300 K", "their mean participation ratio at Γ", "per cent of the infrared intensity at Γ, by the Born charges of every cell"], "by_wavenumber_per_cm": {"0 to 50": [13.8, 0.304, 41.5, 0.39, 0.3], "50 to 100": [20.8, 0.166, 34.0, 0.4, 2.0], "100 to 150": [16.5, 0.09, 14.3, 0.33, 5.1], "150 to 200": [7.6, 0.041, 2.9, 0.17, 3.4], "200 to 250": [8.4, 0.012, 0.9, 0.09, 9.8], "250 to 300": [11.7, 0.028, 2.9, 0.11, 23.3], "300 to 350": [6.1, 0.017, 0.8, 0.07, 18.6], "350 to 400": [12.0, 0.027, 2.5, 0.08, 32.0], "400 to 450": [2.9, 0.009, 0.2, 0.05, 5.3], "450 to 500": [0.1, 0.002, 0.0, 0.02, 0.3], "500 to 550": [0.1, 0.0, 0.0, 0.02, 0.0]}}, "dielectric_response": {"method": "Perturbation theory in r²SCAN+rVV10 by our DFT code, on one shifted k-point, with the ions' part from the harmonic modes at Γ. One soft mode can dominate that part in a cell, so these are medians over every cell.", "known_error": "These weren't checked against measurements, and defect levels in a quenched cell's gap can inflate them. In 99 chalcogenide cells the electronic constant was a median 6% above that of a method in VASP, and the static one 9%.", "electronic_dielectric_constant": 5.46, "static_dielectric_constant": 7.15, "mean_born_charges_e": {"Ge": 2.41, "S": -1.12, "Se": -0.61}}, "run_times": ["r²SCAN+rVV10 relaxation, perturbation theory with a field and Allen–Feldman sums in our DFT code, 6 runs (100 atoms): 802 to 984 s each on 16 vCPUs (AMD EPYC, Intel Xeon)."]}